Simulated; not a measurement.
{"formula": "RhIr2Al3", "space_group": "P4/mmm", "property": "optical response and colour of a metal", "method": {"name": "r²SCAN", "program": "dft", "known_error": "In our tests on 21 metals, its reflectance near 633 nm missed the measured one by 4 percentage points in the median, but by 19 to 28 in copper, TiN and AuAl₂, and in an earlier test by 38 in VN."}, "notes": ["The spectrum is that of independent particles, without local fields or spin–orbit coupling. The free electrons' damping isn't calculated, but taken as 0.1 eV. The transitions between bands are smeared by 0.1 eV, and their lifetimes, which would smooth peaks and dips, are left out.", "A reflectance is a flat surface's at normal incidence, and the colour is that of its mirror reflection in daylight. They and ε are means over polarisations. The film is free-standing and has that mean ε, and the sunlight is AM1.5G. The sphere is far smaller than the wavelength, and a value for a range is a mean over photon energy.", "The lowest plasmon is taken as the first energy at which ε₁ rises through zero with an ε₂ under 2, or under 5 if that zero is sharp. The strongest peak of energy loss can lie far higher. Over 8 eV ε₁ often grazes zero, so the plasmon can be many eV wide, and another zero could have counted. Its energy hasn't been tested against measurement."], "values": {"unscreened_plasma_energy_of_free_electrons_eV": 4.29, "least_unscreened_plasma_energy_over_polarisations_eV": 4.23, "polarisation_of_plasmon_and_onset": "none, as they are those of the mean ε", "lowest_plasmon_eV": 21.32, "interband_onset_eV": null, "reflectance_percent": {"450 nm": 39, "550 nm": 43, "633 nm": 47, "650 nm": 48}, "permittivity_at_633_nm": {"ε1": 1.4, "ε2": 15}, "interband_ε2": {"0.5 eV": 23, "0.75 eV": 27, "1 eV": 26, "1.25 eV": 23, "1.5 eV": 19, "2 eV": 14, "3 eV": 11, "5 eV": 7.1}, "colour_CIELAB": {"L*": 72, "a*": 2, "b*": 5, "C*": 5}, "sunlight_absorbed_by_an_opaque_piece_percent": 49, "daylight_through_a_10_nm_film_percent": 33, "width_of_hyperbolic_range_eV": 0.0, "absorption_of_a_small_sphere_in_water_um2_per_um3": {"400 to 700 nm": 16, "700 to 1350 nm": 6.6}, "mean_interband_ε2_from_800_to_2500_nm": 24}, "structure": {"cell": {"a": 2.987, "c": 8.966}, "sites": [["Rh", "1a", 0, 0, 0], ["Ir", "2g", 0, 0, 0.3325], ["Al", "1d", 0.5, 0.5, 0.5], ["Al", "2h", 0.5, 0.5, 0.1639]], "relaxed_in": "r²SCAN", "starting_structure": "a calculated one from the Alexandria database"}, "ground_state": {"method": "r²SCAN", "program": "dft", "energy_above_hull_meV_per_atom": 1, "magnetic_order": "none"}, "notes_on_the_results": {"notes": ["The free electrons' plasma energy is 4.29 eV (4.3 across c and 4.2 along c). The mean ε₁ first rises through zero at 1.47 eV, but with an ε₂ of 20 that is too damped to count as a plasmon. The lowest zero that is sharp, or has little loss, is the plasmon at 21.32 eV.", "Up to 8 eV, the mean ε₂ of the transitions between bands has local peaks of 28 at 0.8 eV and 10 at 7.2 eV. It is already over 1 at 0.3 eV, the lowest energy that is looked at, so no onset is given. A clear window, in which it stays under 1 just above the plasmon, is looked for only where the plasmon lies under 5 eV.", "The absorption of a small sphere of it in water has no strong, clear peak between 0.5 and 5 eV, but rises to 56 μm² per μm³ by 5 eV. The sphere's plasmon needs ε₁ near −3.5 and a small ε₂.", "From 1.28 eV to 1.53 eV, ε₁ is negative for one polarisation and positive for another. But to count as hyperbolic it has to be larger in size than ε₂ in both, and no such range is 0.05 eV wide. Within that stretch it comes nearest at 1.44 eV, where ε is −0.29 + 21i across c and 0.31 + 21i along c."]}, "run_times": {"this_property": ["r²SCAN single point with independent-particle optics (6 atoms, 726 k-points, 363-point k-mesh for the optics, 72 bands, k·p interpolation between the k-points): 47 s on 4 vCPUs (AMD EPYC)."]}}